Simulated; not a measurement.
{"formula": "Sr2RhPd3Bi4", "space_group": "P-4m2", "property": "plasma frequency and Fermi velocity", "method": {"name": "r²SCAN+rVV10", "program": "The DFT code and BoltzTraP2 26.3.1", "known_error": "In our tests on 28 metals, its plasma frequencies missed the measured ones by 13% in the median and were mostly too high, most of all in the magnets Fe and FeSn, at 1.7 and 2.6 times the measured."}, "notes": ["BoltzTraP2 interpolated the bands from 1365 irreducible k-points. The sums over the Fermi surface are at 300 K, without spin–orbit coupling. The plasma frequency is Drude's, unscreened. All electrons are taken to have one mean free path λ, which isn't calculated. Correlations that make electrons heavier are left out."], "values": {"plasma_frequency_eV": 4.09, "rms_fermi_velocity_1e5_m_per_s": 5.37, "resistivity_times_mean_free_path_1e-16_ohm_m2": 17.0, "lowest_plasma_frequency_eV": 1.64, "highest_plasma_frequency_eV": 4.87, "resistivity_times_mean_free_path_along_best_axis_1e-16_ohm_m2": 12.0, "resistivity_times_mean_free_path_along_worst_axis_1e-16_ohm_m2": 93.7}, "structure": {"cell": {"a": 4.782, "c": 10.872}, "sites": [["Sr", "2g", 0, 0.5, 0.2387], ["Rh", "1a", 0, 0, 0], ["Pd", "1b", 0.5, 0.5, 0], ["Pd", "2g", 0, 0.5, 0.6328], ["Bi", "1c", 0.5, 0.5, 0.5], ["Bi", "1d", 0, 0, 0.5], ["Bi", "2g", 0, 0.5, 0.8795]], "relaxed_in": "r²SCAN+rVV10", "starting_structure": "a calculated one from the Alexandria database"}, "ground_state": {"method": "r²SCAN+rVV10", "program": "dft", "energy_above_hull_meV_per_atom": 28, "magnetic_order": "none"}, "notes_on_the_results": {"notes": ["The plasma frequency is 4.87 eV in the ab plane and 1.64 along c, with a root mean square of 4.09. On their own k-mesh, these sums have 0.55 states per eV and atom at the Fermi level.", "The resistivity times λ is 12.0 × 10⁻¹⁶ Ω m² in the ab plane and 93.7 along c, with a harmonic mean of 17.0."]}, "run_times": {"this_property": ["r²SCAN+rVV10 single point with band energies, 10 runs (10 atoms, 192 k-points): from 10 s (bands at 40 k-points) to 46 s (bands at 320 k-points) on 16 vCPUs (AMD EPYC), summing to 5.2 min.", "BoltzTraP2, band interpolation and Boltzmann transport, 5 runs (10 atoms): from 3 s (5 bands, 40 irreducible k-points) to 17 s (6 bands, 1,365 irreducible k-points) on 4 vCPUs (AMD EPYC), summing to 33 s.", "Together these used 86 vCPU-minutes."]}}